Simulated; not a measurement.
{"formula": "Ba2AgSn", "space_group": "P2_1/m", "property": "plasma frequency and Fermi velocity", "method": {"name": "r²SCAN", "program": "The DFT code and BoltzTraP2 26.3.1", "known_error": "In our tests on 28 metals, its plasma frequencies missed the measured ones by 13% in the median and were mostly too high, most of all in the magnets Fe and FeSn, at 1.7 and 2.6 times the measured."}, "notes": ["BoltzTraP2 interpolated the bands from 494 irreducible k-points. The sums over the Fermi surface are at 300 K, without spin–orbit coupling. The plasma frequency is Drude's, unscreened. All electrons are taken to have one mean free path λ, which isn't calculated. Correlations that make electrons heavier are left out."], "values": {"plasma_frequency_eV": 2.04, "rms_fermi_velocity_1e5_m_per_s": 3.08, "resistivity_times_mean_free_path_1e-16_ohm_m2": 38.9, "lowest_plasma_frequency_eV": 1.52, "highest_plasma_frequency_eV": 2.74, "resistivity_times_mean_free_path_along_best_axis_1e-16_ohm_m2": 21.6, "resistivity_times_mean_free_path_along_worst_axis_1e-16_ohm_m2": 71.0}, "structure": {"cell": {"a": 6.791, "b": 5.04, "c": 9.679, "beta": 110.58}, "sites": [["Ba", "2e", 0.2063, 0.25, 0.4264], ["Ba", "2e", 0.7118, 0.25, 0.9345], ["Ag", "2e", 0.1787, 0.25, 0.7763], ["Sn", "2e", 0.6404, 0.25, 0.2835]], "relaxed_in": "r²SCAN", "starting_structure": "a calculated one from the Alexandria database"}, "ground_state": {"method": "r²SCAN", "program": "dft", "energy_above_hull_meV_per_atom": 79, "magnetic_order": "none"}, "notes_on_the_results": {"notes": ["The plasma frequency is 2.74 eV along b, 1.64 at 16° from [10−1] and 1.52 at 5° from [101], with a root mean square of 2.04. On their own k-mesh, these sums have 0.65 states per eV and atom at the Fermi level.", "The resistivity times λ is 21.6 × 10⁻¹⁶ Ω m² along b, 59.7 at 16° from [10−1] and 71.0 at 5° from [101], with a harmonic mean of 38.9."]}, "run_times": {"this_property": ["r²SCAN single point with band energies, 5 runs (8 atoms, 150 k-points): from 12 s (bands at 72 k-points) to 52 s (bands at 494 k-points) on 16 vCPUs (Intel Xeon), summing to 2.3 min.", "BoltzTraP2, band interpolation and Boltzmann transport, 3 runs (8 atoms): from 3 s (4 bands, 72 irreducible k-points) to 4 s (5 bands, 494 irreducible k-points) on 4 vCPUs (AMD EPYC), summing to 10 s.", "Together these used 37 vCPU-minutes."]}}